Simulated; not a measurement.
{"formula": "Rb2U2HfTe6", "space_group": "C2/m", "property": "orbital make-up of the electronic states", "method": {"name": "r²SCAN+rVV10, with Löwdin's projections of the states", "program": "our DFT code", "known_error": "In our tests on 61 crystals, our DFT code and VASP agreed within 0.05 eV on a centre and 1 point on a share nine times in ten, but another choice of orbitals often changes a share by 10 to 60% of itself, and typically moves a centre by 0.1 eV, or by 0.3 for an early metal's d and 0.7 for a metal's p."}, "notes": ["Our DFT code projects the states on free atoms' orbitals, made orthogonal by Löwdin's method, and our own script averages over energy, so counts and shares are approximate.", "A shell's centre is the mean energy of the middle 80% of its filled states, over all its element's atoms, and its marks are the means around their 10% and 90% points. Its count includes its share of the bonds, so a formally empty shell has one too.", "Energies are from the Fermi level, and states are counted down to −12 eV, or −17 for Rb 4p, U 6d, Hf 5d, Te 5s and Te 5p. A shell may have gaps between its marks, so its centre is a mean and needn't be a level. Weight in a distant band can pull a mark far out, and the centre too.", "In reality the 5f states of U are much changed by spin–orbit coupling and by correlation, which are left out, so their figures are only a rough guide.", "Densities of states are of both spins, and are converged to about 5%, except beside narrow peaks and in dips. Those at the Fermi level are averaged over about 0.1 eV, so beside a steep edge they take in its tail.", "The empty d shell of Rb isn't projected on, though those of Ca, Sr and Ba are. So the other atoms' figures take in part of that weight, and can read up to about a fifth higher than they would beside one of those three.", "The rest of the states lies in shells that aren't named, such as most elements' outer s, or in no orbital, as between the atoms. Most metals' empty p shells aren't projected on, so their neighbours' counts and shares take in part of that weight.", "The d shell of U is wide enough to take in part of the neighbours' states, so its weight in the filled states and at the Fermi level can be too high.", "These states are calculated without spin–orbit coupling, which would split Hf 5d, Rb 4p and Te 5p.", "The remaining notes are on the crystal's structure and ground state.", "A partly filled 5f shell has several states in r²SCAN, and a calculation can end in one that is up to 0.1 eV per atom above the lowest, with another gap and another ranking of the magnetic orders. In our tests, r²SCAN's volumes for metals with moments on uranium ran from 4% too small to 7% too large.", "DFT can miss strong correlation in the 5f bands of uranium, so the real states at the Fermi level may be quite different.", "r²SCAN+rVV10 can give a metal moments that are too large, or that the real one lacks, and can choose the wrong order."], "caution": "The crystal's structure or ground state is in some doubt; see the notes after the results.", "values": {"filled_shells": {"Rb 4p": {"electrons_per_atom": 6.0, "centre_eV": -12.47, "lower_mark_eV": -12.6, "upper_mark_eV": -12.0}, "U 6d": {"electrons_per_atom": 2.1, "centre_eV": null, "lower_mark_eV": null, "upper_mark_eV": -1.9}, "U 5f": {"electrons_per_atom": 3.1, "centre_eV": -0.61, "lower_mark_eV": -2.1, "upper_mark_eV": -0.3}, "Hf 5d": {"electrons_per_atom": 2.7, "centre_eV": null, "lower_mark_eV": null, "upper_mark_eV": -1.7}, "Te 5s": {"electrons_per_atom": 1.7, "centre_eV": -11.37, "lower_mark_eV": -12.1, "upper_mark_eV": -10.3}, "Te 5p": {"electrons_per_atom": 4.6, "centre_eV": -2.99, "lower_mark_eV": -4.3, "upper_mark_eV": -1.9}}, "states_at_the_fermi_level_per_eV_per_atom": 0.048, "mean_states_per_eV_per_atom_in_ranges_from_the_fermi_level": {"−1.5 to 0 eV": 0.37, "−0.3 to 0 eV": 0.34, "0 to 0.3 eV": 0.13, "0 to 1.5 eV": 0.86}, "shares_at_the_fermi_level_percent": {"U 5f": 49, "U 6d": 18, "Te 5p": 16, "Hf 5d": 12, "the rest": 4}, "states_at_the_fermi_level_per_eV_per_atom_of_its_element": {"U 6d": 0.048, "U 5f": 0.13, "Hf 5d": 0.064, "Te 5s": 0.0, "Te 5p": 0.014}}, "structure": {"cell": {"a": 7.626, "b": 13.116, "c": 9.021, "beta": 107.32}, "sites": [["Rb", "4g", 0, 0.1738, 0], ["U", "4h", 0, 0.3322, 0.5], ["Hf", "2c", 0, 0, 0.5], ["Te", "4i", 0.2415, 0, 0.3006], ["Te", "8j", 0.2286, 0.1539, 0.702]], "relaxed_in": "r²SCAN+rVV10", "starting_structure": "a calculated one from the Alexandria database"}, "ground_state": {"method": "r²SCAN+rVV10", "program": "our DFT code", "energy_above_hull_meV_per_atom": 30, "magnetic_order": "ferromagnetic", "kind_of_order_is_decided_in_this_method": false}, "notes_on_the_results": {"notes": ["Part of U 6d lies far down, among the s bands, which pull its lower mark down to −11.3 eV, and can pull its centre too, which comes out at −4.02 eV, so neither is given as a value.", "Part of Hf 5d lies far down, among the s bands, which pull its lower mark down to −8.4 eV, and can pull its centre too, which comes out at −3.54 eV, so neither is given as a value.", "Within 1.5 eV of the Fermi level the density of states, per eV and atom and averaged over about 0.1 eV, is highest (2.06) at +1.35 eV. Unaveraged, it is under 0.002, as in a gap or a very light band, from about −1.32 to −0.68 eV.", "The remaining notes are on the crystal's structure and ground state.", "The ground state's moments on uranium are the spins alone, without the orbital moments that spin–orbit coupling brings. The real moments on uranium, and their order, may be quite different, and in many such metals they vanish.", "The magnetic order is undecided, since an order that lay near or below parallel spins in rougher runs has no final run on this structure.", "The ground state's bands, in r²SCAN+rVV10, touch or overlap only slightly, and that functional can close a real gap.", "Spin–orbit coupling takes the ground state's density of states at the Fermi level from 0.05 to 0.13 per eV per atom."]}, "run_times": {"this_property": ["Our DFT code, r²SCAN+rVV10 single point with density of states, with its SCF unconverged (22 atoms, 60 k-points, 432-point k-mesh for the density of states, spin-polarised): 22 min on 16 vCPUs (Intel Xeon).", "Our DFT code, r²SCAN+rVV10 single point with density of states (22 atoms, 60 k-points, 432-point k-mesh for the density of states, spin-polarised): 19 min on 32 vCPUs (AMD EPYC).", "Together these used 16 vCPU-hours."]}}